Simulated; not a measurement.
{"formula": "Al3O3N", "space_group": "R-3m", "property": "elastic stiffness", "method": {"name": "r²SCAN, from the stresses under strains of about 1% with the atoms relaxed, at 0 K", "program": "dft", "known_error": "In our tests of r²SCAN on semiconductors and insulators without moments, the bulk modulus was typically 6% from the measured one (167 crystals), and the shear modulus 4%, mostly too high (57)."}, "notes": ["The constants are the independent ones, in Voigt's notation, with x along a and y in the plane of a and b.", "The first three moduli are a polycrystal's, as Hill's means of Reuss's and Voigt's bounds, and they give the sound speeds and the Debye temperature. The hydrostatic bulk modulus is a single crystal's, in the limit of zero pressure. The minimum conductivity is Cahill's estimate of what vibrations alone would carry in the same solid fully disordered, at high temperature, and isn't the crystal's.", "An elastically stable crystal can still have unstable vibrations.", "The remaining notes are on the crystal's structure and ground state.", "The gap in r²SCAN is typically 20 to 30% too narrow, by our tests."], "structure": {"cell": {"a": 5.617, "c": 13.954}, "sites": [["Al", "3a", 0, 0, 0], ["Al", "6c", 0, 0, 0.3675], ["Al", "9d", 0.5, 0, 0.5], ["O", "18h", 0.1579, 0.8421, 0.0826], ["N", "6c", 0, 0, 0.2376]], "relaxed_in": "r²SCAN", "starting_structure": "a calculated one from the Materials Project"}, "values": {"bulk_modulus_GPa": 234, "shear_modulus_GPa": 150, "young_modulus_GPa": 370, "poisson_ratio": 0.24, "elastically_stable": true, "elastic_constants_GPa": {"C11": 461, "C12": 141, "C13": 96.9, "C33": 516, "C44": 137, "C14": 52.5}, "density_g_per_cm3": 3.74, "hydrostatic_bulk_modulus_GPa": 234, "bulk_modulus_bounds_GPa": [234, 234], "shear_modulus_bounds_GPa": [139, 160], "universal_anisotropy_index": 0.75, "bulk_over_shear_modulus": 1.56, "young_moduli_along_x_y_z_GPa": [374, 374, 485], "linear_compressibilities_along_x_y_z_per_TPa": [1.44, 1.44, 1.4], "longitudinal_sound_speed_km_per_s": 10.8, "transverse_sound_speed_km_per_s": 6.33, "mean_sound_speed_km_per_s": 7.02, "debye_temperature_K": 1002, "minimum_lattice_thermal_conductivity_W_per_m_K": 3.0}, "measured": ["Measured on Al3O3N (spinel, Fd-3m): Young's modulus 330 GPa (298 K).", "Measured on Al3NO3 (cubic, Fd-3m): density 3.78 g/cm³ (calculated from lattice parameter)."], "ground_state": {"method": "r²SCAN", "program": "dft", "energy_above_hull_meV_per_atom": 57, "magnetic_order": "none"}, "run_times": {"this_property": ["r²SCAN relaxation in a fixed cell for the elastic constants (14 atoms, 5×5×5 k-mesh, 4 steps): 5 s on 16 vCPUs (AMD EPYC).", "r²SCAN relaxation in a fixed cell for the elastic constants, 3 runs (14 atoms, 5×5×5 k-mesh, 4 steps): 9 to 67 s each on 4 vCPUs, summing to 95 s.", "Together these used 7.7 vCPU-minutes."]}}